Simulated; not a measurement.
{"formula": "La2B3C2", "space_group": "P2/m", "property": "relaxed structure and formation energy", "method": {"name": "r²SCAN", "program": "dft", "known_error": "On alloys and other crystals with few anions or none in our tests, it missed measured formation enthalpies by 0.05 eV per atom and volumes by 1.5% on average. Its competing phases and elements may have used any of our builds. Put on one zero, their energies agreed within 0.13 meV per atom in nine of ten, but about one magnetic run in fifty ended in another state."}, "notes": ["A learned potential took the relaxation's first steps, and DFT finished it. No distortion of lower symmetry was looked for, except any that an order of spins or orbitals brings, so the crystal may be unstable against one.", "The hull is built from a list of measured and predicted phases of these elements, in the same method. Most of those were relaxed by a learned potential and then loosely by DFT, which in a few left the potential's cell as it was.", "The states at the Fermi level are averaged over about 0.1 eV.", "A label such as B1 counts that element's sites, in the structure's order.", "The formation energy is relative to double hcp La, α-rhombohedral B and graphite."], "caution": "Some of these results are doubtful; see the notes after them.", "values": {"formation_energy_eV_per_atom": -0.484, "energy_above_hull_meV_per_atom": 35, "cohesive_energy_eV_per_atom": 6.44, "band_gap_eV": 0.0, "states_at_fermi_level_per_eV_per_atom": 0.37, "unenhanced_sommerfeld_coefficient_mJ_per_K2_per_mol_of_atoms": 0.87, "density_g_per_cm3": 5.32, "volume_Å3_per_atom": 14.92, "magnetic_order": "ferromagnetic", "kind_of_order_is_decided_in_this_method": true, "net_moment_μB_per_formula_unit": 0.7, "dimensions_of_bonding": 3, "is_polar": false, "nearest_neighbours_Å": {"B–C": 1.44, "La–C": 2.77}, "neighbours": {"La": "4 C (2 at 2.77 and 2 at 2.78 Å), 10 B at 2.85 to 3.40 Å and 6 La at 3.55 to 3.89 Å", "B1": "2 C at 1.44 Å (180° apart) and 4 La at 3.21 Å", "B2": "1 C at 1.47 Å, 1 B at 1.64 Å (C–B–B 139°) and 6 La (2 at 2.85, 2 at 3.00 and 2 at 3.03 Å)", "C": "2 B at 1.44 and 1.47 Å (179° apart) and 4 La (2 at 2.77 and 2 at 2.78 Å)"}, "lowest_mixture_of_other_formulas": [{"formula": "LaBC", "space_group": "P2_12_12_1", "share_of_atoms": 0.643, "formation_energy_eV_per_atom": -0.489, "structure_is_from": "the Materials Project"}, {"formula": "LaB4", "space_group": "P4/mbm", "share_of_atoms": 0.179, "formation_energy_eV_per_atom": -0.623, "structure_is_from": "the Materials Project"}, {"formula": "LaB2C2", "space_group": "P4/mbm", "share_of_atoms": 0.179, "formation_energy_eV_per_atom": -0.525, "structure_is_from": "the Materials Project"}], "energy_above_that_mixture_meV_per_atom": 35}, "structure": {"cell": {"a": 3.887, "b": 3.874, "c": 7.253, "beta": 107.03}, "sites": [["La", "2m", 0.3133, 0, 0.7343], ["B", "1b", 0, 0.5, 0], ["B", "2n", 0.3039, 0.5, 0.4174], ["C", "2n", 0.1545, 0.5, 0.2058]], "relaxed_in": "r²SCAN", "before_relaxation": {"source": "a calculated one from the Alexandria database", "space_group": "P2/m", "cell": {"a": 3.577, "b": 4.017, "c": 6.927, "beta": 99.99}, "sites": [["La", "2m", 0.32, 0, 0.7397], ["B", "1b", 0, 0.5, 0], ["B", "2n", 0.2362, 0.5, 0.4322], ["C", "2n", 0.1416, 0.5, 0.2083]]}}, "notes_on_the_results": {"notes": ["Through its 4 C, La shares edges with 4 La, and corners with 4 La (La–C–La 163°). That count leaves out B.", "Without a learned potential's first steps, DFT ends in a similar structure, which isn't clearly lower.", "Another structure of this formula, one built by analogy with a form of Gd₂B₃C₂, in space group Cmmm, lies 10 meV per atom above the crystal.", "DFT often gives a metal weak moments that the real one lacks, so this one's may not be real."]}, "run_times": {"relaxation_and_ground_state": ["The learned potential PET-MAD, first guess at the structure, which DFT may not use (7 atoms): 10 s on 4 vCPUs (AMD EPYC).", "r²SCAN single point, 16 runs (7 atoms): from 11 s (336 k-points, light settings) to 29 s (324 k-points, spin-polarised, light settings) on 4 vCPUs (Intel Xeon), summing to 5.0 min.", "r²SCAN single point, 11 runs: from 9 s (14 atoms, 160 k-points, spin-polarised, light settings) to 18 s (7 atoms, 880 k-points, spin-polarised) on 16 vCPUs (Intel Xeon), summing to 2.4 min.", "r²SCAN relaxation, 5 runs (7 atoms): from 11 s (384 k-points, 6 steps) to 25 s (880 k-points, 7 steps) on 16 vCPUs (Intel Xeon), summing to 83 s.", "r²SCAN relaxation (7 atoms, 144 k-points, 4 steps): 18 s on 4 vCPUs (Intel Xeon).", "r²SCAN single point with band energies (7 atoms, 880 k-points, bands at 574 k-points, spin-polarised): 23 s on 16 vCPUs (Intel Xeon).", "Together these used 89 vCPU-minutes."]}}